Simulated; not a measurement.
{"formula": "CsSrIrH6", "space_group": "P312", "property": "band gap", "method": {"name": "HSE06, without phonons or spin–orbit coupling, but for the values that name the coupling", "program": "dft", "known_error": "In our tests on nine compounds of Pd, Pt or Ir without moments, none an oxide, fluoride or chloride, HSE06 missed the measured gap by 0.3 eV on average, either way."}, "notes": ["If this gap lies between the filled and the empty d levels of Ir, excitations within that shell can absorb light far below it.", "The change that spin–orbit coupling makes to the gap is from HSE06 made self-consistent with it.", "Coordinates of k are in the reciprocal axes of the conventional cell."], "values": {"band_gap_eV": 3.74, "gap_type": "direct", "valence_top_at": "Γ", "conduction_bottom_at": "Γ", "least_direct_gap_eV": 3.74, "band_gap_with_spin_orbit_eV": 3.36, "gap_type_with_spin_orbit": "indirect, but nearly direct", "least_direct_gap_with_spin_orbit_eV": 3.38}, "structure": {"cell": {"a": 5.533, "c": 6.239}, "sites": [["Cs", "1a", 0, 0, 0], ["Sr", "1d", "1/3", "2/3", 0.5], ["Ir", "1f", "2/3", "1/3", 0.5], ["H", "6l", 0.4252, 0.1033, 0.6671]], "relaxed_in": "r²SCAN", "starting_structure": "a calculated one from the Alexandria database"}, "ground_state": {"method": "r²SCAN", "program": "dft", "energy_above_hull_meV_per_atom": 94, "band_gap_eV": 2.83, "band_gap_with_spin_orbit_eV": 2.48, "magnetic_order": "none"}, "notes_on_the_results": {"notes": ["The valence bands are as high at a point near k = (0, 0, 0.25), to within 0.01 eV."]}, "run_times": {"this_property": ["HSE06 single point with band energies, 2 runs (9 atoms, bands at 2 k-points): 6 s (4×4×4 k-mesh) and 9 s (3×3×3 k-mesh) on 16 vCPUs.", "HSE06+SOC single point with band energies (9 atoms, 3×3×3 k-mesh, bands at 2 k-points): 75 s on 16 vCPUs (Intel Xeon).", "Together these used 24 vCPU-minutes."]}}